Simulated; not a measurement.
{"formula": "Nb4Al", "space_group": "Fmmm", "property": "plasma frequency and Fermi velocity", "method": {"name": "r²SCAN", "program": "The DFT code and BoltzTraP2 26.3.1", "known_error": "In our tests on 28 metals, its plasma frequencies missed the measured ones by 13% in the median and were mostly too high, most of all in the magnets Fe and FeSn, at 1.7 and 2.6 times the measured."}, "notes": ["BoltzTraP2 interpolated the bands from 388 irreducible k-points. The sums over the Fermi surface are at 300 K, without spin–orbit coupling. The plasma frequency is Drude's, unscreened. All electrons are taken to have one mean free path λ, which isn't calculated. Correlations that make electrons heavier are left out."], "structure": {"cell": {"a": 3.404, "b": 4.445, "c": 23.198}, "sites": [["Nb", "8i", 0, 0, 0.1991], ["Nb", "8i", 0, 0, 0.4044], ["Al", "4a", 0, 0, 0]], "relaxed_in": "r²SCAN", "starting_structure": "a calculated one from the Alexandria database"}, "values": {"plasma_frequency_eV": 5.98, "rms_fermi_velocity_1e5_m_per_s": 5.33, "resistivity_times_mean_free_path_1e-16_ohm_m2": 7.98, "lowest_plasma_frequency_eV": 3.72, "highest_plasma_frequency_eV": 7.37, "resistivity_times_mean_free_path_along_best_axis_1e-16_ohm_m2": 5.32, "resistivity_times_mean_free_path_along_worst_axis_1e-16_ohm_m2": 18.9}, "ground_state": {"method": "r²SCAN", "program": "dft", "energy_above_hull_meV_per_atom": 84, "magnetic_order": "none"}, "notes_on_the_results": {"notes": ["The plasma frequency is 7.37 eV along a, 6.24 along b and 3.72 along c, with a root mean square of 5.98. On their own k-mesh, these sums have 0.84 states per eV and atom at the Fermi level.", "The resistivity times λ is 5.32 × 10⁻¹⁶ Ω m² along a, 7.40 along b and 18.9 along c, with a harmonic mean of 7.98."]}, "run_times": {"this_property": ["r²SCAN single point with band energies, 3 runs (5 atoms, 513 k-points): from 13 s (bands at 154 k-points) to 20 s (bands at 320 k-points) on 4 vCPUs (AMD EPYC), summing to 53 s.", "BoltzTraP2, band interpolation and Boltzmann transport, 2 runs (5 atoms, 7 bands): 11 s (154 irreducible k-points) and 11 s (388 irreducible k-points) on 4 vCPUs (Intel Xeon).", "Together these used 5.0 vCPU-minutes."]}}